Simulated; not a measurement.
{"formula": "CrPdPt6", "space_group": "P4/mmm", "property": "electric field gradients and quadrupole couplings", "method": {"name": "r²SCAN", "program": "our DFT code", "known_error": "These runs use our DFT code's usual PAW data, as the ground state did."}, "notes": ["The gradients are for atoms at rest. Vzz is the tensor's principal value of largest size. A coupling is the size of eQVzz/h, for the isotope's tabulated quadrupole moment Q (Stone, IAEA, INDC(NDS)-0833, 2021). A site's number counts its element's sites in the structure's order.", "Spin–orbit coupling is left out, which can move the gradients at and beside Pt. In our tests it moved some heavy elements' by next to nothing, and Bi's in Bi₂Se₃ by over half.", "The gradients are those of the magnetic state, whose order, uneven filling of the orbitals or slight distortion can give a site a gradient or an asymmetry that the structure's symmetry forbids. Where it makes a site's atoms differ, the largest is given. An NQR line leaves out the hyperfine field of that order, which would split it.", "The remaining notes are on the crystal's structure and ground state.", "r²SCAN can give a metal moments that are too large, or that the real one lacks, and can choose the wrong order."], "caution": "Some of these results are doubtful; see the notes after them.", "structure": {"cell": {"a": 3.91, "c": 7.836}, "sites": [["Cr", "1a", 0, 0, 0], ["Pd", "1b", 0, 0, 0.5], ["Pt", "1c", 0.5, 0.5, 0], ["Pt", "1d", 0.5, 0.5, 0.5], ["Pt", "4i", 0, 0.5, 0.243]], "relaxed_in": "r²SCAN", "starting_structure": "a calculated one from the Open Quantum Materials Database"}, "values": {"sites": {"Cr": {"Vzz_1e21_V_per_m2": 2.05, "asymmetry": 0.0, "isotope": "53Cr", "quadrupole_coupling_size_MHz": 7.44, "highest_NQR_line_MHz": 3.72}, "Pd": {"Vzz_1e21_V_per_m2": -2.58, "asymmetry": 0.0, "isotope": "105Pd", "quadrupole_coupling_size_MHz": 41.1, "highest_NQR_line_MHz": 12.3}, "Pt1": {"Vzz_1e21_V_per_m2": -3.76, "asymmetry": 0.0, "Vzz_axis": "along c"}, "Pt2": {"Vzz_1e21_V_per_m2": 1.59, "asymmetry": 0.0, "Vzz_axis": "along c"}, "Pt3": {"Vzz_1e21_V_per_m2": -1.22, "asymmetry": 0.66, "Vzz_axis": "at right angles to c"}}}, "ground_state": {"method": "r²SCAN", "program": "our DFT code", "energy_above_hull_meV_per_atom": 0, "magnetic_order": "antiferromagnetic"}, "notes_on_the_results": {"notes": ["At Pt1, a coarser mesh of k-points changes the gradient by 5%.", "At Pt2, a coarser mesh of k-points changes the gradient by 8%.", "At Pt3, a coarser mesh of k-points changes the gradient by 14%.", "By Löwdin's projections in our DFT code, Pt1's d orbitals hold 8.94 electrons, and dxy + dx²−y² − (dxz + dyz)/2 − dz² is +0.09, with z along the axis of Vzz; Pt2's d orbitals hold 8.97 electrons, and dxy + dx²−y² − (dxz + dyz)/2 − dz² is +0.05, with z along the axis of Vzz; Pt3's d orbitals hold 8.95 electrons, and dxy + dx²−y² − (dxz + dyz)/2 − dz² is +0.07, with z along the axis of Vzz. These counts move charge from anions to cations, so they compare only between sites with like neighbours, and to about 0.03 electron. A positive imbalance makes Vzz more positive, but uneven p orbitals, which aren't counted, often outweigh it.", "The gradient at Pd, Pt1, Pt2 and Pt3 is what is left of large parts that cancel. In our repeats of gradients over 0.3 × 10²¹ V/m² that passed our other checks, our DFT code's and VASP's sizes differed by over a quarter at 3 of 36 sites of Pd.", "At Cr and Pd, a coarser mesh of k-points may change the gradient by up to a quarter, or by 0.04 × 10²¹ V/m² where it is small.", "We haven't compared a gradient at Pt1, Pt2 and Pt3 with measurement, so the known error doesn't cover it."]}, "run_times": {"this_property": ["Our DFT code, r²SCAN single point with electric field gradients (16 atoms, 800 k-points, spin-polarised): 2.1 min on 16 vCPUs (Intel Xeon).", "Our DFT code, r²SCAN single point with electric field gradients on a coarser k-mesh as a check (16 atoms, 392 k-points, spin-polarised): 4.8 min on 4 vCPUs (Intel Xeon).", "Our DFT code, r²SCAN single point (16 atoms, 392 k-points, spin-polarised): 54 s on 16 vCPUs (AMD EPYC).", "Together these used 68 vCPU-minutes."]}}